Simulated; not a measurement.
{"formula": "Sc4TiZn5", "space_group": "P4/mmm", "property": "magnetic moments under pressure", "method": {"name": "r²SCAN, from cells of slightly less and more volume with the shape and atoms relaxed, at 0 K", "program": "dft", "known_error": "In our tests of r²SCAN on three strongly magnetic metals, the net moment's fall with pressure was within 12% of the measured one in two of them, but three times too small in YFe₂, and in 29 crystals whose d ln m/d ln V was 1 or more, another meta-GGA found no magnetic order in half, and typically differed by a factor of two in the rest."}, "notes": ["The remaining notes are on the crystal's structure and ground state.", "r²SCAN can give a metal moments that are too large, or that the real one lacks, and can choose the wrong order."], "values": {"log_moment_slope_with_log_volume": 1.11, "hydrostatic_bulk_modulus_GPa": 87.0}, "structure": {"cell": {"a": 3.314, "c": 16.24}, "sites": [["Sc", "2g", 0, 0, 0.1908], ["Sc", "2g", 0, 0, 0.397], ["Ti", "1a", 0, 0, 0], ["Zn", "1d", 0.5, 0.5, 0.5], ["Zn", "2h", 0.5, 0.5, 0.0888], ["Zn", "2h", 0.5, 0.5, 0.2938]], "relaxed_in": "r²SCAN", "starting_structure": "a calculated one from the Alexandria database"}, "ground_state": {"method": "r²SCAN", "program": "dft", "energy_above_hull_meV_per_atom": 13, "magnetic_order": "antiferromagnetic"}, "notes_on_the_results": {"notes": ["With 2% less and more volume (steps of 0.02 in ln V), and the shape and atoms relaxed, in the same magnetic order, the pressure changes by +1.81 and −1.67 GPa, which is a bulk modulus of 87.0 GPa. Each 1% of volume changes a by 0.34% and c by 0.33%.", "The integral of the spin density's size, which is 0.16 μB per atom, changes by −2.17% when squeezed and by +2.28% when stretched, so d ln m/d ln V is 1.11."]}, "run_times": {"this_property": ["r²SCAN relaxation in a fixed cell, 6 runs (20 atoms, 264 k-points, spin-polarised): from 18 s (1 step) to 92 s (3 steps) on 16 vCPUs, summing to 5.7 min."]}}